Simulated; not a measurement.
{"formula": "YCuOSe", "space_group": "P4/nmm", "property": "refractive index and optical absorption", "method": {"name": "r²SCAN by independent particles, moved to HSE06's gap, without excitons, local fields, phonons or spin–orbit coupling", "program": "dft", "known_error": "In our tests on 54 crystals with direct gaps over 1.2 eV, it missed the refractive index measured below the gap by 3% on average, while Abbe numbers were about a quarter too high, and absorption near the edge was often only half the measured."}, "notes": ["The onsets share the error of HSE06's gap. In our tests on 80 compounds of Cu or Ag, HSE06 missed the measured gap by 0.35 eV on average, and was usually too narrow.", "The remaining notes are on the crystal's structure and ground state.", "r²SCAN puts Cu's and Ag's filled d levels too high, so such a compound's gap is typically 0.6 to 1.1 eV too narrow, and can close."], "caution": "Some of these results are doubtful; see the notes after them.", "structure": {"origin_choice": 2, "cell": {"a": 3.871, "c": 8.739}, "sites": [["Y", "2c", 0.25, 0.25, 0.3723], ["Cu", "2a", 0.75, 0.25, 0], ["O", "2b", 0.75, 0.25, 0.5], ["Se", "2c", 0.25, 0.25, 0.8185]], "relaxed_in": "r²SCAN", "starting_structure": "a calculated one from the Materials Cloud three-dimensional crystals database, as copied in the data set Massive Atomic Diversity"}, "values": {"refractive_index_at_long_wavelengths": 2.58, "electronic_permittivity": 6.66, "refractive_index_at_589_nm": 2.76, "refractive_index_at_589_nm_by_polarisation": {"across c": 2.81, "along c": 2.67}, "birefringence_at_long_wavelengths": 0.088, "birefringence_at_589_nm": 0.144, "abbe_number": null, "onset_of_direct_absorption_at_1_per_μm_eV": 2.48, "onset_above_band_gap_eV": 0.05, "onset_of_direct_absorption_at_10_per_μm_eV": 3.43, "direct_absorption_at_589_nm_per_μm": 0, "efficiency_of_an_ideal_solar_cell_0.5_μm_thick_by_direct_absorption_percent": 12.2}, "ground_state": {"method": "r²SCAN", "program": "dft", "energy_above_hull_meV_per_atom": 13, "magnetic_order": "none"}, "notes_on_the_results": {"notes": ["Every transition is moved up by 0.66 eV, which makes the least direct gap 2.43 eV, as in HSE06. That is also its band gap.", "The transition across r²SCAN's least direct gap, at Γ, is allowed: its Kane energy 2|p|²/m is 2.5 eV, as a mean over polarisations (3.7 across c and 0.00 along c). That is summed over the 2 transitions within about 0.03 eV of the lowest.", "Some polarisation reaches 1 per μm at 2.46 eV, and at 3.17 eV all of them do, a spread of 0.71 eV. By axis, it is first reached at 2.46 eV across c and 3.17 eV along c.", "Up to 9 eV, the mean ε₂, smoothed, has peaks of 8.8 at 4.7 eV, 7.8 at 5.6 eV, 12 at 7.0 eV and 7.7 at 8.4 eV.", "The mean index rises by 0.2000 from 656 to 486 nm, for an Abbe number of 8.8, which doesn't count, since the crystal absorbs at or near those wavelengths.", "Sunlight (AM1.5G) offers 7.1 mA/cm² above the band gap of 2.43 eV, of which a film 500 nm thick on a mirror, with no reflection at its front, absorbs 6.2. With only the radiative loss of a perfect absorber with that gap, a film's efficiency would be 12.2%.", "Spin–orbit coupling, which is left out, narrows the band gap by 0.06 eV, and may move the onsets by as much."]}, "run_times": {"this_property": ["HSE06 single point with band energies (8 atoms, 72 k-points, bands at 1 k-point): 30 s on 16 vCPUs (Intel Xeon).", "r²SCAN single point with independent-particle optics, 2 runs (8 atoms, 128 k-points): 6 s (1 k-point for the optics, 23 empty bands) and 58 s (38 empty bands) on 4 vCPUs (AMD EPYC).", "Together these used 12 vCPU-minutes."]}}